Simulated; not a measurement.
{"formula": "CsRb2AlS3", "space_group": "C2/m", "property": "spin–orbit splittings at the band edges", "method": {"name": "r²SCAN with spin–orbit coupling", "program": "dft", "known_error": "In our tests on 11 semiconductors with no atom heavier than tellurium, r²SCAN's split-off energies were typically 5% under the measured ones (in Carrier and Wei, arXiv:cond-mat/0403409), while its gaps are usually too narrow, and its spin splittings have had only one test against measurement (Sakano et al., arXiv:1205.3005)."}, "notes": ["The bands, and so the gap, were made self-consistent with spin–orbit coupling, with no atom moved.", "The crystal has an inversion, which with time reversal keeps every level twofold, so no band's spins are split.", "The remaining notes are on the crystal's structure and ground state.", "The gap in r²SCAN+rVV10 is typically 20 to 30% too narrow, by our tests."], "structure": {"cell": {"a": 8.644, "b": 13.082, "c": 8.068, "beta": 105.12}, "sites": [["Cs", "4g", 0, 0.2225, 0], ["Rb", "4h", 0, 0.3214, 0.5], ["Rb", "4i", 0.1123, 0, 0.356], ["Al", "4i", 0.3458, 0, 0.844], ["S", "4i", 0.3817, 0, 0.1396], ["S", "8j", 0.2218, 0.1386, 0.7135]], "relaxed_in": "r²SCAN+rVV10", "starting_structure": "a calculated one, made by putting other elements into a structure from the Materials Project or the Crystallography Open Database and relaxing it with the learned potential PET-OMat"}, "values": {"r²SCAN_gap_without_the_coupling_eV": 3.37, "r²SCAN_gap_with_the_coupling_eV": 3.37, "valence_top_at": "Γ", "conduction_bottom_at": "Γ", "valence_spin_splitting_meV": 0, "valence_spin_splitting_coefficient_α_eV_Å": 0, "conduction_spin_splitting_meV": 0, "conduction_spin_splitting_coefficient_α_eV_Å": 0}, "ground_state": {"method": "r²SCAN+rVV10", "program": "dft", "energy_above_hull_meV_per_atom": 0, "magnetic_order": "none"}, "notes_on_the_results": {"notes": ["Without the coupling, neither edge is a threefold level that lies clear of the other bands, so no split-off energy is given."]}, "run_times": {"this_property": ["r²SCAN single point, 2 runs (14 atoms): 13 s (3×3×3 k-mesh) and 29 s (84 k-points) on 4 vCPUs (Intel Xeon).", "r²SCAN single point with band energies (14 atoms, 3×3×3 k-mesh, bands at 44 k-points): 5 s on 16 vCPUs (AMD EPYC).", "r²SCAN single point with band energies (14 atoms, 3×3×3 k-mesh, bands at 5 k-points): 16 s on 4 vCPUs (Intel Xeon).", "r²SCAN+SOC single point with band energies (14 atoms, 3×3×3 k-mesh, with a search for the band edges over many further k-points): 15 s on 16 vCPUs (Intel Xeon).", "Together these used 9.2 vCPU-minutes."]}}